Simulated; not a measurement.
{"formula": "ZrSiS", "space_group": "P4/nmm", "property": "optical phonons", "units": {"highest phonon at Γ without LO–TO splitting": "cm⁻¹", "highest phonon at Γ with LO–TO splitting": "cm⁻¹"}, "notes": ["The starting structure is a measured one from the Crystallography Open Database, with 6 atoms in the primitive cell.", "A method without structure_from relaxed the crystal itself. Its time sums all of its runs on this crystal, with any search of magnetic orders. A method with structure_from starts from that ground state, whose runs its time leaves out, and so does one with relaxed_again_from, which then relaxes the crystal by its own method. Runs on elements and free atoms, which many crystals share, are mostly left out too. Machines differ, so like runs' times can differ severalfold. K-points are counted before symmetry."], "calculated": {"learned potentials": [{"method": "PET-MAD, harmonic, on a structure that the potential relaxed and DFT didn't", "program": "the learned potential PET-MAD", "relaxed_again_from": "r²SCAN", "calculation": "harmonic phonons in a learned potential", "values": {"highest phonon at Γ without LO–TO splitting": 325}, "vCPU_hours": 0.053, "longest_run": "phonopy, phonon dispersion from given force constants (6 atoms): 2 s on 4 vCPUs (AMD EPYC)"}, {"method": "PET-OMAD, harmonic, on a structure that the potential relaxed and DFT didn't", "program": "the learned potential PET-OMAD", "relaxed_again_from": "r²SCAN", "calculation": "harmonic phonons in a learned potential", "values": {"highest phonon at Γ without LO–TO splitting": 358}, "vCPU_hours": 0.036, "longest_run": "phonopy, phonon spectrum and thermal properties from given force constants (6 atoms): 2 s on 4 vCPUs (AMD EPYC)"}, {"method": "PET-OMat, harmonic, on a structure that the potential relaxed and DFT didn't", "program": "the learned potential PET-OMat", "relaxed_again_from": "r²SCAN", "calculation": "harmonic phonons in a learned potential", "values": {"highest phonon at Γ without LO–TO splitting": 335}, "vCPU_hours": 0.036, "longest_run": "phonopy, phonon spectrum and thermal properties from given force constants (6 atoms): 2 s on 4 vCPUs (AMD EPYC)"}], "the local density approximation": [{"method": "LDA", "program": "our DFT code", "structure_from": "LDA", "calculation": "lattice dynamics at Γ", "qualified_as": {"highest phonon at Γ with LO–TO splitting": "the same as without the splitting, since it is a metal in LDA"}, "values": {"highest phonon at Γ without LO–TO splitting": 366, "highest phonon at Γ with LO–TO splitting": 366}, "vCPU_hours": 0.38, "longest_run": "Our DFT code, LDA DFPT Γ-point phonons with their ground state (6 atoms, 968 k-points): 86 s on 16 vCPUs (Intel Xeon)"}], "GGAs": [{"method": "BLYP", "program": "our DFT code", "structure_from": "BLYP", "calculation": "lattice dynamics at Γ", "qualified_as": {"highest phonon at Γ with LO–TO splitting": "the same as without the splitting, since it is a metal in BLYP"}, "values": {"highest phonon at Γ without LO–TO splitting": 317, "highest phonon at Γ with LO–TO splitting": 317}, "vCPU_hours": 0.15, "longest_run": "Our DFT code, BLYP DFPT Γ-point phonons with their ground state (6 atoms, 784 k-points): 33 s on 16 vCPUs (AMD EPYC)"}, {"method": "PBE", "program": "our DFT code", "structure_from": "PBE", "calculation": "lattice dynamics at Γ", "qualified_as": {"highest phonon at Γ with LO–TO splitting": "the same as without the splitting, since it is a metal in PBE"}, "values": {"highest phonon at Γ without LO–TO splitting": 339, "highest phonon at Γ with LO–TO splitting": 339}, "vCPU_hours": 0.38, "longest_run": "Our DFT code, PBE DFPT Γ-point phonons with their ground state (6 atoms, 800 k-points): 85 s on 16 vCPUs (Intel Xeon)"}, {"method": "PBEsol", "program": "our DFT code", "structure_from": "PBEsol", "calculation": "lattice dynamics at Γ", "qualified_as": {"highest phonon at Γ with LO–TO splitting": "the same as without the splitting, since it is a metal in PBEsol"}, "values": {"highest phonon at Γ without LO–TO splitting": 363, "highest phonon at Γ with LO–TO splitting": 363}, "vCPU_hours": 0.071, "longest_run": "Our DFT code, PBEsol DFPT Γ-point phonons with their ground state (6 atoms, 864 k-points): 16 s on 16 vCPUs (AMD EPYC)"}, {"method": "PBEsol, harmonic, on the crystal relaxed again in that", "program": "our DFT code", "relaxed_again_from": "r²SCAN", "calculation": "harmonic phonons", "values": {"highest phonon at Γ without LO–TO splitting": 364}, "vCPU_hours": 3.9, "longest_run": "Our DFT code, PBEsol single point (24 atoms, 256 k-points): 68 s on 16 vCPUs (Intel Xeon)"}, {"method": "revPBE", "program": "our DFT code", "structure_from": "revPBE", "calculation": "lattice dynamics at Γ", "qualified_as": {"highest phonon at Γ with LO–TO splitting": "the same as without the splitting, since it is a metal in revPBE"}, "values": {"highest phonon at Γ without LO–TO splitting": 336, "highest phonon at Γ with LO–TO splitting": 336}, "vCPU_hours": 0.3, "longest_run": "Our DFT code, revPBE DFPT Γ-point phonons with their ground state (6 atoms, 784 k-points): 68 s on 16 vCPUs (Intel Xeon)"}, {"method": "RPBE", "program": "our DFT code", "structure_from": "RPBE", "calculation": "lattice dynamics at Γ", "qualified_as": {"highest phonon at Γ with LO–TO splitting": "the same as without the splitting, since it is a metal in RPBE"}, "values": {"highest phonon at Γ without LO–TO splitting": 334, "highest phonon at Γ with LO–TO splitting": 334}, "vCPU_hours": 0.093, "longest_run": "Our DFT code, RPBE DFPT Γ-point phonons with their ground state (6 atoms, 784 k-points): 21 s on 16 vCPUs (AMD EPYC)"}], "GGAs with dispersion forces": [{"method": "BEEF-vdW", "program": "VASP 6.6.1", "structure_from": "BEEF-vdW", "calculation": "lattice dynamics at Γ", "qualified_as": {"highest phonon at Γ with LO–TO splitting": "the same as without the splitting, since it is a metal in BEEF-vdW"}, "values": {"highest phonon at Γ without LO–TO splitting": 340, "highest phonon at Γ with LO–TO splitting": 340}}, {"method": "optB86b-vdW", "program": "VASP 6.6.1", "structure_from": "optB86b-vdW", "calculation": "lattice dynamics at Γ", "qualified_as": {"highest phonon at Γ with LO–TO splitting": "the same as without the splitting, since it is a metal in optB86b-vdW"}, "values": {"highest phonon at Γ without LO–TO splitting": 345, "highest phonon at Γ with LO–TO splitting": 345}}, {"method": "optB88-vdW", "program": "VASP 6.6.1", "structure_from": "optB88-vdW", "calculation": "lattice dynamics at Γ", "qualified_as": {"highest phonon at Γ with LO–TO splitting": "the same as without the splitting, since it is a metal in optB88-vdW"}, "values": {"highest phonon at Γ without LO–TO splitting": 335, "highest phonon at Γ with LO–TO splitting": 335}}, {"method": "PBE+D3", "program": "our DFT code", "structure_from": "PBE+D3", "calculation": "lattice dynamics at Γ", "qualified_as": {"highest phonon at Γ with LO–TO splitting": "the same as without the splitting, since it is a metal in PBE+D3"}, "values": {"highest phonon at Γ without LO–TO splitting": 366, "highest phonon at Γ with LO–TO splitting": 366}, "vCPU_hours": 0.22, "longest_run": "Our DFT code, PBE+D3 DFPT Γ-point phonons with their ground state (6 atoms, 864 k-points): 49 s on 16 vCPUs (AMD EPYC)"}, {"method": "rev-vdW-DF2", "program": "VASP 6.6.1", "structure_from": "rev-vdW-DF2", "calculation": "lattice dynamics at Γ", "qualified_as": {"highest phonon at Γ with LO–TO splitting": "the same as without the splitting, since it is a metal in rev-vdW-DF2"}, "values": {"highest phonon at Γ without LO–TO splitting": 342, "highest phonon at Γ with LO–TO splitting": 342}}, {"method": "revPBE+D3", "program": "our DFT code", "structure_from": "revPBE+D3", "calculation": "lattice dynamics at Γ", "qualified_as": {"highest phonon at Γ with LO–TO splitting": "the same as without the splitting, since it is a metal in revPBE+D3"}, "values": {"highest phonon at Γ without LO–TO splitting": 384, "highest phonon at Γ with LO–TO splitting": 384}, "vCPU_hours": 0.31, "longest_run": "Our DFT code, revPBE+D3 DFPT Γ-point phonons with their ground state (6 atoms, 968 k-points): 69 s on 16 vCPUs (Intel Xeon)"}, {"method": "rVV10", "program": "VASP 6.6.1", "structure_from": "rVV10", "calculation": "lattice dynamics at Γ", "qualified_as": {"highest phonon at Γ with LO–TO splitting": "the same as without the splitting, since it is a metal in rVV10"}, "values": {"highest phonon at Γ without LO–TO splitting": 334, "highest phonon at Γ with LO–TO splitting": 334}}, {"method": "vdW-DF-cx", "program": "VASP 6.6.1", "structure_from": "vdW-DF-cx", "calculation": "lattice dynamics at Γ", "qualified_as": {"highest phonon at Γ with LO–TO splitting": "the same as without the splitting, since it is a metal in vdW-DF-cx"}, "values": {"highest phonon at Γ without LO–TO splitting": 355, "highest phonon at Γ with LO–TO splitting": 355}}, {"method": "vdW-DF2", "program": "VASP 6.6.1", "structure_from": "vdW-DF2", "calculation": "lattice dynamics at Γ", "qualified_as": {"highest phonon at Γ with LO–TO splitting": "the same as without the splitting, since it is a metal in vdW-DF2"}, "values": {"highest phonon at Γ without LO–TO splitting": 319, "highest phonon at Γ with LO–TO splitting": 319}}, {"method": "vdW-DF3-opt2", "program": "VASP 6.6.1", "structure_from": "vdW-DF3-opt2", "calculation": "lattice dynamics at Γ", "qualified_as": {"highest phonon at Γ with LO–TO splitting": "the same as without the splitting, since it is a metal in vdW-DF3-opt2"}, "values": {"highest phonon at Γ without LO–TO splitting": 344, "highest phonon at Γ with LO–TO splitting": 344}}], "meta-GGAs": [{"method": "LAK", "program": "VASP 6.6.1", "structure_from": "LAK", "calculation": "lattice dynamics at Γ", "qualified_as": {"highest phonon at Γ with LO–TO splitting": "the same as without the splitting, since it is a metal in LAK"}, "values": {"highest phonon at Γ without LO–TO splitting": 344, "highest phonon at Γ with LO–TO splitting": 344}}, {"method": "MS2", "program": "VASP 6.6.1", "structure_from": "MS2", "calculation": "lattice dynamics at Γ", "qualified_as": {"highest phonon at Γ with LO–TO splitting": "the same as without the splitting, since it is a metal in MS2"}, "values": {"highest phonon at Γ without LO–TO splitting": 348, "highest phonon at Γ with LO–TO splitting": 348}}, {"method": "OFR2", "program": "VASP 6.6.1", "structure_from": "OFR2", "calculation": "lattice dynamics at Γ", "qualified_as": {"highest phonon at Γ with LO–TO splitting": "the same as without the splitting, since it is a metal in OFR2"}, "values": {"highest phonon at Γ without LO–TO splitting": 345, "highest phonon at Γ with LO–TO splitting": 345}}, {"method": "revTPSS", "program": "VASP 6.6.1", "structure_from": "revTPSS", "calculation": "lattice dynamics at Γ", "qualified_as": {"highest phonon at Γ with LO–TO splitting": "the same as without the splitting, since it is a metal in revTPSS"}, "values": {"highest phonon at Γ without LO–TO splitting": 355, "highest phonon at Γ with LO–TO splitting": 355}}, {"method": "r²SCAN", "program": "our DFT code", "structure_from": "r²SCAN", "calculation": "lattice dynamics at Γ", "qualified_as": {"highest phonon at Γ with LO–TO splitting": "the same as without the splitting, since it is a metal in r²SCAN"}, "values": {"highest phonon at Γ without LO–TO splitting": 344, "highest phonon at Γ with LO–TO splitting": 344}, "vCPU_hours": 0.19, "longest_run": "Our DFT code, r²SCAN DFPT Γ-point phonons with their ground state (6 atoms, 800 k-points): 42 s on 16 vCPUs (AMD EPYC)"}, {"method": "r²SCAN+D3", "program": "our DFT code", "structure_from": "r²SCAN+D3", "calculation": "lattice dynamics at Γ", "qualified_as": {"highest phonon at Γ with LO–TO splitting": "the same as without the splitting, since it is a metal in r²SCAN+D3"}, "values": {"highest phonon at Γ without LO–TO splitting": 353, "highest phonon at Γ with LO–TO splitting": 353}, "vCPU_hours": 0.2, "longest_run": "Our DFT code, r²SCAN+D3 DFPT Γ-point phonons with their ground state (6 atoms, 864 k-points): 45 s on 16 vCPUs (AMD EPYC)"}, {"method": "r²SCAN+D4", "program": "our DFT code", "structure_from": "r²SCAN+D4", "calculation": "lattice dynamics at Γ", "qualified_as": {"highest phonon at Γ with LO–TO splitting": "the same as without the splitting, since it is a metal in r²SCAN+D4"}, "values": {"highest phonon at Γ without LO–TO splitting": 348, "highest phonon at Γ with LO–TO splitting": 348}, "vCPU_hours": 0.12, "longest_run": "Our DFT code, r²SCAN+D4 finite-difference Γ-point phonons with their ground state (6 atoms, 800 k-points): 27 s on 16 vCPUs (AMD EPYC)"}, {"method": "r²SCAN+rVV10", "program": "our DFT code", "structure_from": "r²SCAN+rVV10", "calculation": "lattice dynamics at Γ", "qualified_as": {"highest phonon at Γ with LO–TO splitting": "the same as without the splitting, since it is a metal in r²SCAN+rVV10"}, "values": {"highest phonon at Γ without LO–TO splitting": 348, "highest phonon at Γ with LO–TO splitting": 348}, "vCPU_hours": 0.15, "longest_run": "Our DFT code, r²SCAN+rVV10 finite-difference Γ-point phonons with their ground state (6 atoms, 800 k-points): 34 s on 16 vCPUs (AMD EPYC)"}, {"method": "r²SCAN, harmonic", "program": "our DFT code", "structure_from": "r²SCAN", "calculation": "harmonic phonons", "qualified_as": {"highest phonon at Γ with LO–TO splitting": "the same as without the splitting, since it is a metal in r²SCAN"}, "values": {"highest phonon at Γ without LO–TO splitting": 345, "highest phonon at Γ with LO–TO splitting": 345}, "vCPU_hours": 3.4, "longest_run": "Our DFT code, r²SCAN single point (24 atoms, 256 k-points): 78 s on 16 vCPUs (Intel Xeon)"}, {"method": "r²SCAN-L", "program": "VASP 6.6.1", "structure_from": "r²SCAN-L", "calculation": "lattice dynamics at Γ", "qualified_as": {"highest phonon at Γ with LO–TO splitting": "the same as without the splitting, since it is a metal in r²SCAN-L"}, "values": {"highest phonon at Γ without LO–TO splitting": 343, "highest phonon at Γ with LO–TO splitting": 343}}, {"method": "SCAN", "program": "VASP 6.6.1", "structure_from": "SCAN", "calculation": "lattice dynamics at Γ", "qualified_as": {"highest phonon at Γ with LO–TO splitting": "the same as without the splitting, since it is a metal in SCAN"}, "values": {"highest phonon at Γ without LO–TO splitting": 346, "highest phonon at Γ with LO–TO splitting": 346}}], "hybrid functionals": [{"method": "B3LYP", "program": "our DFT code", "structure_from": "B3LYP", "calculation": "lattice dynamics at Γ", "qualified_as": {"highest phonon at Γ with LO–TO splitting": "the same as without the splitting, since it is a metal in B3LYP"}, "values": {"highest phonon at Γ without LO–TO splitting": 336, "highest phonon at Γ with LO–TO splitting": 336}, "vCPU_hours": 2.6, "longest_run": "Our DFT code, B3LYP DFPT Γ-point phonons with their ground state (6 atoms, 288 k-points): 5.0 min on 32 vCPUs (AMD EPYC)"}, {"method": "HSE06", "program": "our DFT code", "structure_from": "HSE06", "calculation": "lattice dynamics at Γ", "qualified_as": {"highest phonon at Γ with LO–TO splitting": "the same as without the splitting, since it is a metal in HSE06"}, "values": {"highest phonon at Γ without LO–TO splitting": 345, "highest phonon at Γ with LO–TO splitting": 345}, "vCPU_hours": 1.3, "longest_run": "Our DFT code, HSE06 DFPT Γ-point phonons with their ground state (6 atoms, 216 k-points): 2.4 min on 32 vCPUs (AMD EPYC)"}, {"method": "HSE06+D3", "program": "our DFT code", "structure_from": "HSE06+D3", "calculation": "lattice dynamics at Γ", "qualified_as": {"highest phonon at Γ with LO–TO splitting": "the same as without the splitting, since it is a metal in HSE06+D3"}, "values": {"highest phonon at Γ without LO–TO splitting": 372, "highest phonon at Γ with LO–TO splitting": 372}, "vCPU_hours": 1.4, "longest_run": "Our DFT code, HSE06+D3 DFPT Γ-point phonons with their ground state (6 atoms, 216 k-points): 2.7 min on 32 vCPUs (Intel Xeon)"}, {"method": "HSEsol", "program": "our DFT code", "structure_from": "HSEsol", "calculation": "lattice dynamics at Γ", "qualified_as": {"highest phonon at Γ with LO–TO splitting": "the same as without the splitting, since it is a metal in HSEsol"}, "values": {"highest phonon at Γ without LO–TO splitting": 355, "highest phonon at Γ with LO–TO splitting": 355}, "vCPU_hours": 1.3, "longest_run": "Our DFT code, HSEsol DFPT Γ-point phonons with their ground state (6 atoms, 216 k-points): 2.4 min on 32 vCPUs (AMD EPYC)"}, {"method": "PBE0", "program": "our DFT code", "structure_from": "PBE0", "calculation": "lattice dynamics at Γ", "qualified_as": {"highest phonon at Γ with LO–TO splitting": "the same as without the splitting, since it is a metal in PBE0"}, "values": {"highest phonon at Γ without LO–TO splitting": 348, "highest phonon at Γ with LO–TO splitting": 348}, "vCPU_hours": 1.8, "longest_run": "Our DFT code, PBE0 DFPT Γ-point phonons with their ground state (6 atoms, 216 k-points): 3.3 min on 32 vCPUs (Intel Xeon)"}, {"method": "r²SCAN0", "program": "our DFT code", "structure_from": "r²SCAN0", "calculation": "lattice dynamics at Γ", "qualified_as": {"highest phonon at Γ with LO–TO splitting": "the same as without the splitting, since it is a metal in r²SCAN0"}, "values": {"highest phonon at Γ without LO–TO splitting": 352, "highest phonon at Γ with LO–TO splitting": 352}, "vCPU_hours": 1.8, "longest_run": "Our DFT code, r²SCAN0 DFPT Γ-point phonons with their ground state (6 atoms, 216 k-points): 3.4 min on 32 vCPUs (Intel Xeon)"}, {"method": "r²SCANh", "program": "our DFT code", "structure_from": "r²SCANh", "calculation": "lattice dynamics at Γ", "qualified_as": {"highest phonon at Γ with LO–TO splitting": "the same as without the splitting, since it is a metal in r²SCANh"}, "values": {"highest phonon at Γ without LO–TO splitting": 344, "highest phonon at Γ with LO–TO splitting": 344}, "vCPU_hours": 1.5, "longest_run": "Our DFT code, r²SCANh DFPT Γ-point phonons with their ground state (6 atoms, 216 k-points): 2.9 min on 32 vCPUs (Intel Xeon)"}]}, "without_a_value": [{"methods": ["lattice dynamics at Γ, on AM05 in VASP"], "why": "Our set-up doesn't run it: It has no ground state to start from. The electrons did not reach self-consistency."}, {"methods": ["the dielectric response, on r²SCAN in our DFT code"], "why": "Our set-up doesn't run it: A permittivity needs an insulator, and this crystal has no gap, or almost none. That goes by its ground state in r²SCAN, and not by the real crystal."}, {"methods": ["the dielectric response, on HSE06 in our DFT code"], "why": "Our set-up doesn't run it: A permittivity needs an insulator, and this crystal has no gap, or almost none. That goes by its ground state in HSE06, and not by the real crystal."}, {"methods": ["the dielectric response, on HSE06+D3 in our DFT code"], "why": "Our set-up doesn't run it: A permittivity needs an insulator, and this crystal has no gap, or almost none. That goes by its ground state in HSE06+D3, and not by the real crystal."}, {"methods": ["the dielectric response, on HSEsol in our DFT code"], "why": "Our set-up doesn't run it: A permittivity needs an insulator, and this crystal has no gap, or almost none. That goes by its ground state in HSEsol, and not by the real crystal."}, {"methods": ["the dielectric response, on PBE0 in our DFT code"], "why": "Our set-up doesn't run it: A permittivity needs an insulator, and this crystal has no gap, or almost none. That goes by its ground state in PBE0, and not by the real crystal."}, {"methods": ["the dielectric response, on B3LYP in our DFT code"], "why": "Our set-up doesn't run it: A permittivity needs an insulator, and this crystal has no gap, or almost none. That goes by its ground state in B3LYP, and not by the real crystal."}, {"methods": ["the dielectric response, on r²SCANh in our DFT code"], "why": "Our set-up doesn't run it: A permittivity needs an insulator, and this crystal has no gap, or almost none. That goes by its ground state in r²SCANh, and not by the real crystal."}, {"methods": ["the dielectric response, on r²SCAN0 in our DFT code"], "why": "Our set-up doesn't run it: A permittivity needs an insulator, and this crystal has no gap, or almost none. That goes by its ground state in r²SCAN0, and not by the real crystal."}, {"methods": ["the dielectric response, on LDA in our DFT code"], "why": "Our set-up doesn't run it: A permittivity needs an insulator, and this crystal has no gap, or almost none. That goes by its ground state in LDA, and not by the real crystal."}, {"methods": ["the dielectric response, on PBEsol in our DFT code"], "why": "Our set-up doesn't run it: A permittivity needs an insulator, and this crystal has no gap, or almost none. That goes by its ground state in PBEsol, and not by the real crystal."}, {"methods": ["the dielectric response, on RPBE in our DFT code"], "why": "Our set-up doesn't run it: A permittivity needs an insulator, and this crystal has no gap, or almost none. That goes by its ground state in RPBE, and not by the real crystal."}, {"methods": ["the dielectric response, on revPBE in our DFT code"], "why": "Our set-up doesn't run it: A permittivity needs an insulator, and this crystal has no gap, or almost none. That goes by its ground state in revPBE, and not by the real crystal."}, {"methods": ["the dielectric response, on BLYP in our DFT code"], "why": "Our set-up doesn't run it: A permittivity needs an insulator, and this crystal has no gap, or almost none. That goes by its ground state in BLYP, and not by the real crystal."}, {"methods": ["the dielectric response, on revPBE+D3 in our DFT code"], "why": "Our set-up doesn't run it: A permittivity needs an insulator, and this crystal has no gap, or almost none. That goes by its ground state in revPBE+D3, and not by the real crystal."}, {"methods": ["the dielectric response, on r²SCAN+rVV10 in our DFT code"], "why": "Our set-up doesn't run it: A permittivity needs an insulator, and this crystal has no gap, or almost none. That goes by its ground state in r²SCAN+rVV10, and not by the real crystal."}, {"methods": ["the dielectric response, on r²SCAN+D3 in our DFT code"], "why": "Our set-up doesn't run it: A permittivity needs an insulator, and this crystal has no gap, or almost none. That goes by its ground state in r²SCAN+D3, and not by the real crystal."}, {"methods": ["the dielectric response, on r²SCAN+D4 in our DFT code"], "why": "Our set-up doesn't run it: A permittivity needs an insulator, and this crystal has no gap, or almost none. That goes by its ground state in r²SCAN+D4, and not by the real crystal."}, {"methods": ["the dielectric response, on PBE in our DFT code"], "why": "Our set-up doesn't run it: A permittivity needs an insulator, and this crystal has no gap, or almost none. That goes by its ground state in PBE, and not by the real crystal."}, {"methods": ["the dielectric response, on PBE+D3 in our DFT code"], "why": "Our set-up doesn't run it: A permittivity needs an insulator, and this crystal has no gap, or almost none. That goes by its ground state in PBE+D3, and not by the real crystal."}]}